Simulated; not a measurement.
{"formula": "Zn3BeTe4", "space_group": "I-42m", "property": "point defect", "of": {"defect": "Al on Zn's site", "site": ["Zn", "4d", 0, 0.5, 0.25]}, "method": {"name": "r²SCAN+rVV10 supercell at one k-point, searched from several starting structures in PBEsol, corrected for its size, and set against HSE06's band edges", "program": "VASP 6.6.1, with our DFT code for the band edges and the permittivity, and pydefect 0.10.1 for the correction"}, "notes": ["Charges from +1 to −3 were calculated, in a supercell of 48 atoms whose images lie 11.2 Å apart. There, at one mean-value k-point, away from Γ, VASP relaxed 18 defect structures with PBEsol, and then, with r²SCAN+rVV10, the best at each charge that the defect held. A relaxation stops, often at its first step in the second functional, once it is predicted to gain under 4 meV more in the first or 8 meV in the second, and that gain is counted. One that runs out of steps may have up to 50 meV left. The size correction (after Kumagai and Oba) uses a static permittivity of 9.8 to 9.9 by axis. Of two sites it is on the one that is lowest at a charge of +1, by 0.04 eV in PBEsol. Its other charges were started only there, and on another site its levels may differ.", "The remaining notes are on the crystal's structure and ground state.", "The gap in r²SCAN+rVV10 is typically 20 to 30% too narrow, by our tests.", "With spin–orbit coupling a gap in r²SCAN+rVV10 is usually too narrow, so it needn't be nearer the real one than the gap without."], "caution": "Some of these results are doubtful; see the notes after them.", "structure": {"cell": {"a": 5.972, "c": 11.918}, "sites": [["Zn", "2a", 0, 0, 0], ["Zn", "4d", 0, 0.5, 0.25], ["Be", "2b", 0, 0, 0.5], ["Te", "8i", 0.2368, 0.2368, 0.3802]], "relaxed_in": "r²SCAN+rVV10", "starting_structure": "a calculated one from the Alexandria database"}, "values": {"host_band_gap_eV": 2.78, "stable_charges": [1, -1, -3], "transition_levels": [{"charges": "+1/-1", "above_valence_band_eV": 2.27, "below_conduction_band_eV": 0.51}, {"charges": "-1/-3", "above_valence_band_eV": 2.68, "below_conduction_band_eV": 0.11}], "formation_energy_with_fermi_level_at_valence_band_top_eV": {"+1": -0.84, "0": 1.61, "-1": 3.71, "-2": 6.66, "-3": 9.06}, "formation_energy_with_fermi_level_in_mid_gap_eV": 0.56, "growth_for_these_energies": {"favours_the_defect": "most", "chemical_potentials_from_elements_at_0_K_eV": {"Al": -0.01, "Zn": -0.15}, "in_equilibrium_with": ["the phases into which the crystal would decompose, in its place", "elemental Be", "solid BeTe from the Materials Project", "solid ZnTe from the Materials Project", "solid ZnAl₂Te₄ from the Materials Project"]}, "capture_of_a_carrier": {"charge_before": -1, "captures": "hole", "zero_phonon_line_eV": 2.1, "relaxation_energy_eV": 0.58, "mean_phonon_energy_meV": 18, "huang_rhys_factor": 32.4, "classical_barrier_to_nonradiative_capture_eV": 0.98, "emission_peak_if_radiative_eV": 1.51, "emission_width_at_300_K_eV": 0.42}}, "ground_state": {"method": "r²SCAN+rVV10", "program": "our DFT code", "energy_above_hull_meV_per_atom": 6, "magnetic_order": "none"}, "notes_on_the_results": {"notes": ["Aligned by the mean electrostatic potential, HSE06's valence-band top lies 0.26 eV below r²SCAN+rVV10's, and its conduction-band bottom 0.23 eV above r²SCAN+rVV10's, whose gap is 2.29 eV with the supercell's settings. These values leave out spin–orbit coupling, which narrows the ground state's gap by 0.27 eV. Unless it is said below, a deep level stays put while those edges move, so its depth changes by that edge's shift.", "The level (+1/−1) takes more than one electron at once (negative U), and there the charge 0 lies 0.17 eV higher. The level (−1/−3) takes more than one electron at once (negative U), and there the charge −2 lies 0.27 eV higher.", "At a charge of +1, it has 4 Te at 2.64 Å, where Zn had 4 Te at 2.62 Å. At a charge of −1, it has 3 Te at 2.73 to 2.79 Å, 2 Zn at 2.78 to 2.85 Å and 1 Be at 3.05 Å, where Zn had 4 Te at 2.62 Å (of which 1 Te is now 4.23 Å away), and lies 1.8 Å off the site. At a charge of −3, it has 2 Zn at 2.44 to 2.47 Å and 4 Te at 2.74 to 2.91 Å, where Zn had 4 Te at 2.62 Å, and lies 0.7 Å off the site, and 2 Zn atoms have moved 1.6 to 1.7 Å towards the defect's site.", "These energies put the crystal 6 meV per atom above its competing phases of other formulas, which is within the functional's error, so it is taken as level with them, which narrows the chemical potentials' range or fixes them.", "At a charge of −1 the defect can capture a hole from the valence-band top, which frees 2.10 eV. The atoms then move, by 8.7 amu^½ Å in mass-weighted distance, and give 0.58 eV to phonons, so the emission peaks at 1.51 eV. Of that relaxation, 0.05 eV is the correction for the cell's size, mostly for the ions' polarisation beyond it. The motion and its forces are only those within the cell. By the forces that set off that motion, the phonons' mean energy is 18 meV, and so the Huang–Rhys factor is 32. That makes the band 0.24 eV wide at half its height in the cold, and 0.42 eV at 300 K. The two states' parabolas cross 0.98 eV up, which is the classical barrier to capture without light. Any error in HSE06's gap passes into these energies. This capture is at the level (0/−1), 2.10 eV above the valence-band top and 0.68 eV below the conduction-band bottom. That isn't among the levels above, since the state at a charge of 0 misses being stable by 0.17 eV where it comes nearest. In that state, with one unpaired electron and 49% of the atoms' spin on one Al and one Te, it has 4 Te at 2.69 to 2.75 Å, where Zn had 4 Te at 2.62 Å, and lies 0.3 Å off the site. Stiff modes rule the phonons' mean energy, so the Huang–Rhys factor is a lower bound. In our tests in GaN, this method's emission peaks were 0.15 to 0.9 eV too low.", "That near the conduction-band bottom, and at so high a charge, (−1/−3) may not lie in the gap at all, given the error of the correction for the cell's size.", "With the Fermi level less than 0.84 eV above the valence-band top its energy is below zero, so it would form until it had pushed the Fermi level back.", "The level (−1/−3) lies inside r²SCAN's own conduction band, and would leave the gap if it moved with that edge to HSE06's. This Al has its usual valence at a charge of +1, so at −3 the last electrons may be trapped on the host's atoms beside it. Only the nearest neighbours are listed, so longer bonds may be left out. HSE06 often makes so wide a gap too narrow, by a few tenths of an eV or, in the widest, by over 2 eV, so levels may lie further from one edge or both than is given, and one just inside the true gap may be missed. The edges' error also passes into the formation energies of charged states, and of those with a shallow or localised carrier."], "on_the_method": {"known_error": "Twenty donors' levels were 0.15 eV from measured ones on average, but the seven deeper than 0.1 eV were 0.4 off and the worst 1.4; formation energies were 0.5 eV off for Schottky and Frenkel pairs, nearly all in halides, and a like calculation of neutral oxygen vacancies was 0.8 eV off."}}, "run_times": {"this_property": ["Our DFT code, r²SCAN single point, 2 runs (8 atoms): 8 s (200 k-points) and 13 s (75 k-points) on 4 vCPUs.", "Our DFT code, r²SCAN single point with band energies, 2 runs (8 atoms, 75 k-points): 8 s (bands at 25 k-points) and 21 s (bands at 49 k-points) on 4 vCPUs.", "Our DFT code, HSE06 single point with band energies (8 atoms, 75 k-points, bands at 4 k-points): 79 s on 16 vCPUs (AMD EPYC).", "Our DFT code, r²SCAN single point with band energies (8 atoms, 5×5×5 k-mesh, bands at 4 k-points): 10 s on 4 vCPUs (AMD EPYC).", "Our DFT code, r²SCAN DFPT Γ-point phonons, permittivity and Born charges with their ground state (8 atoms, 75 k-points, 7×7×7 k-mesh for the density and further k-points of its own for the field's response): 51 s on 16 vCPUs (AMD EPYC).", "pydefect, finite-size charge corrections, 25 runs: 2 to 3 s each on 4 vCPUs (AMD EPYC), summing to 53 s.", "Its runs, timed or not, include those on the perfect crystal, and any on an element, but not those behind its hull of competing phases."]}}